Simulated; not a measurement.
{"formula": "BaNiRuAs2", "space_group": "I-4m2", "property": "magnetocrystalline anisotropy and orbital moments", "method": {"name": "r²SCAN with spin–orbit coupling, in the projected form, by second variation, summed by tetrahedra", "program": "dft", "known_error": "On 20 ferromagnetic metals in our tests, given their measured structures and orders, it had the measured easy direction for 16 and the anisotropy constant within a factor of two for 10, but another order can reverse its sign. r²SCAN has no unique form for spins that can tilt. On 60 random magnets with small cells, in the DFT code but with smearing, older PAW data and coarser k-meshes, the spin–orbit part in its multicollinear form, which we trust less, differed from the projected form's by a median of 21%, and had the other sign for 6. In the projected form, second variation came within 10% of self-consistent runs for 56 of the 58 of those that had both."}, "notes": ["The anisotropy is for 0 K, and includes the dipolar energy. We haven't tested the orbital moments against measurements."], "caution": "The crystal's structure or ground state is in some doubt; see the notes after the results.", "structure": {"cell": {"a": 3.992, "c": 12.989}, "sites": [["Ba", "2a", 0, 0, 0], ["Ni", "2c", 0, 0.5, 0.25], ["Ru", "2d", 0, 0.5, 0.75], ["As", "4e", 0, 0, 0.3516]], "relaxed_in": "r²SCAN", "starting_structure": "a calculated one, made by putting other elements into a structure from the Materials Project or the Crystallography Open Database and relaxing it with the learned potential PET-OMat"}, "values": {"anisotropy_constant_MJ_per_m3": -0.21, "anisotropy_energy_meV_per_magnetic_atom": -0.066, "easy_plane_at_right_angles_to": "c", "direction_is_clear_of_the_k_point_error": true, "spin_magnetisation_T": 0.06, "orbital_moments_μB": {"spins along c": {"Ni": 0.008, "Ru": -0.019}, "spins along a": {"Ni": 0.005, "Ru": -0.001}}}, "ground_state": {"method": "r²SCAN", "program": "dft", "energy_above_hull_meV_per_atom": 38, "magnetic_order": "ferromagnetic", "kind_of_order_is_decided_in_this_method": false}, "notes_on_the_results": {"notes": ["Spin–orbit coupling is added to the collinear state by second variation. In r²SCAN the spin moments within atomic spheres are Ni 0.27, Ru 0.21 μB. The magnetic atoms are taken to be those of Ni and Ru.", "The spins lie in the plane at right angles to c. Along c they cost 0.066 meV per magnetic atom more, so K = −0.205 MJ/m³, to within about 0.006 from the k-points and how they are summed.", "In meV per magnetic atom, the energy along a less that along c is made of −0.062 from spin–orbit coupling in second variation with smearing, −0.004 from removing the smearing and +0.000 from the dipolar fields between the atoms (without a sample's shape). Half the change in each element's spin–orbit energy is Ba −0.008, Ni −0.008, Ru −0.050, As +0.008. That splits what two elements cause together equally between them, and would add up to the first part if second order were exact.", "Orbital moments are means over a site's atoms, projected on orthogonalised (Löwdin) atomic orbitals, in second variation, and positive where parallel to the atom's spin.", "The anisotropy field 2|K|/M would be 8.5 T, but no field, magnetic hardness or energy product is given as a value where μ₀M is under 0.2 T.", "The dipolar part is summed over the spin density of the run without spin–orbit coupling. It leaves out each atom's field on itself, taking an atom to be all the points that lie nearest to it.", "In its projected form, r²SCAN sees the spin density only along the direction that is being tested, so a tilt of the spins away from that direction has no exchange field.", "The finest k-mesh has 4,096 points. The directions' energies are summed on it by tetrahedra, which have no smearing but converge more slowly with the k-mesh. The density, the spin and orbital moments and the elements' shares have a Gaussian smearing of 0.1 eV. The PAW data and the cutoff, of 528 eV, are the defaults of the DFT code.", "The remaining notes are on the crystal's structure and ground state.", "The magnetic order is undecided, since the lowest states are too close to rank with confidence. DFT often gives a metal weak moments that the real one lacks, so this one's may not be real."]}, "run_times": {"this_property": ["r²SCAN single point (5 atoms, 512 k-points, spin-polarised): 30 s on 4 vCPUs (Intel Xeon).", "NumPy and SciPy, dipolar sum over the spin density: 2 s on 4 vCPUs (Intel Xeon).", "r²SCAN single point with force-theorem magnetic anisotropy, continued from the converged state, 2 runs (5 atoms, 512 k-points, spin-polarised): 78 s and 3.0 min (4,096-point k-mesh for the non-self-consistent bands) on 4 vCPUs (Intel Xeon).", "Together these used 19 vCPU-minutes."]}}